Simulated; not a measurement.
{"formula": "Ti6BSe2", "space_group": "P-62m", "property": "optical response and colour of a metal", "method": {"name": "r²SCAN", "program": "dft", "known_error": "In our tests on 21 metals, its reflectance near 633 nm missed the measured one by 4 percentage points in the median, but by 19 to 28 in copper, TiN and AuAl₂, and in an earlier test by 38 in VN."}, "notes": ["The spectrum is that of independent particles, without local fields or spin–orbit coupling. The free electrons' damping isn't calculated, but taken as 0.1 eV. The transitions between bands are smeared by 0.1 eV, and their lifetimes, which would smooth peaks and dips, are left out.", "A reflectance is a flat surface's at normal incidence, and the colour is that of its mirror reflection in daylight. They and ε are means over polarisations. The film is free-standing and has that mean ε, and the sunlight is AM1.5G. The sphere is far smaller than the wavelength, and a value for a range is a mean over photon energy.", "The lowest plasmon is taken as the first energy at which ε₁ rises through zero with an ε₂ under 2, or under 5 if that zero is sharp. The strongest peak of energy loss can lie far higher. Over 8 eV ε₁ often grazes zero, so the plasmon can be many eV wide, and another zero could have counted. Its energy hasn't been tested against measurement."], "structure": {"cell": {"a": 6.677, "c": 3.431}, "sites": [["Ti", "3f", 0.3988, 0, 0], ["Ti", "3g", 0.7658, 0, 0.5], ["B", "1a", 0, 0, 0], ["Se", "2d", "1/3", "2/3", 0.5]], "relaxed_in": "r²SCAN", "starting_structure": "a guess, made by putting other elements into another crystal's structure, and relaxing or resizing it with learned potentials"}, "values": {"unscreened_plasma_energy_of_free_electrons_eV": 2.26, "least_unscreened_plasma_energy_over_polarisations_eV": 1.96, "polarisation_of_plasmon_and_onset": "across c", "lowest_plasmon_eV": 20.06, "interband_onset_eV": null, "reflectance_percent": {"450 nm": 48, "550 nm": 58, "633 nm": 58, "650 nm": 58}, "permittivity_at_633_nm": {"ε1": 0.09, "ε2": 26}, "interband_ε2": {"0.5 eV": 66, "0.75 eV": 41, "1 eV": 34, "1.25 eV": 37, "1.5 eV": 32, "2 eV": 26, "3 eV": 15, "5 eV": 8.2}, "colour_CIELAB": {"L*": 80, "a*": -2, "b*": 8, "C*": 9}, "sunlight_absorbed_by_an_opaque_piece_percent": 42, "daylight_through_a_10_nm_film_percent": 20, "width_of_hyperbolic_range_eV": 0.0, "absorption_of_a_small_sphere_in_water_um2_per_um3": {"400 to 700 nm": 14, "700 to 1350 nm": 3.9}, "mean_interband_ε2_from_800_to_2500_nm": 40}, "ground_state": {"method": "r²SCAN", "program": "dft", "energy_above_hull_meV_per_atom": 6, "magnetic_order": "none"}, "notes_on_the_results": {"notes": ["The free electrons' plasma energy is 2.26 eV (2.4 across c and 2.0 along c). The plasmon is given for light polarised across c, where the crystal conducts best. That polarisation's ε₁ first rises through zero at 0.32 eV, but with an ε₂ of 92 that is too damped to count as a plasmon. The lowest zero that is sharp, or has little loss, is the plasmon at 20.06 eV.", "Up to 8 eV, the mean ε₂ of the transitions between bands has a local peak of 10 at 5.8 eV. For light polarised across c, the ε₂ of the transitions between bands is already over 1 at 0.3 eV, the lowest energy that is looked at, so no onset is given. A clear window, in which it stays under 1 just above the plasmon, is looked for only where the plasmon lies under 5 eV.", "At 633 nm, by axis, ε is 2.7 + 26i across c and −5.2 + 27i along c. Depending on the polarisation, it reflects 56% across c and 62% along c, a contrast of 6 points.", "Between 0.5 and 5 eV, a small sphere of it in water absorbs with its most prominent peak at 4.20 eV, where its cross-section for each volume is 55 μm² per μm³ and ε is −1.4 + 7.3i for the polarisation that absorbs most. The sphere's plasmon needs ε₁ near −3.5 and a small ε₂.", "From 4.64 eV to 5.15 eV, ε₁ is negative for one polarisation and positive for another, and that is the widest of several such stretches. But to count as hyperbolic it has to be larger in size than ε₂ in both, and no such range is 0.05 eV wide. Within that stretch it comes nearest at 5.00 eV, where ε is −0.71 + 8.2i across c and 1.1 + 8.3i along c."]}, "run_times": {"this_property": ["r²SCAN single point with independent-particle optics (9 atoms, 637 k-points, 127 bands, k·p interpolation between the k-points): 88 s on 4 vCPUs (AMD EPYC)."]}}